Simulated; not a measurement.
{"material": "amorphous P₂Zr₂O₉ on GaN", "family": "amorphous insulators on GaN and silicon carbide", "design": {"channel": "GaN", "host": "Zr", "guest": "P", "share": 0.5, "nitrogen": 0}, "what": "one cell of amorphous P₂Zr₂O₉", "formula": "Zr16O72P16", "method": "Quenched from the melt with the learned potential PET-MAD, which also gave the vibrations, and relaxed with its cell in r²SCAN (our DFT code). The gap with vibrations is from one snapshot, so its difference from the gap at rest is noisy. A gap is at Γ. It passes over one filled level for every 20 anions, and up to as many empty ones that are spread over fewer than ten atoms. The optical permittivity is from r²SCAN in VASP.", "check_against_measurements": {"summary": "Barriers for holes were compared with 18 photoemission values from three groups, mostly of simple oxides on GaN. A change of insulator within one group's values was 0.63 eV off, against 1.03 eV for predicting no change, but among the metal oxides alone it was hardly better than predicting no change. Barriers for electrons failed the same check (1.6 eV off, no better than no change), and oxynitrides, the interface's own dipole and the other properties are unchecked.", "properties": {"barrier for holes": {"bar": "missed, with an error in a change of 0.63 eV, where 0.5 was allowed and predicting no change gives 1.03", "least_change_taken_as_resolved": "0.65 eV"}}, "failed": {"barrier for electrons": "an error in a change of 1.63 eV, against a bar of 0.50 and 1.60 for predicting no change"}}, "known_limit": "Against 12 measured cases on GaN and SiC, ten of this method's conduction edges were within about 0.8 eV, as often high as low. MgO's was about 3 eV too low, and that of an oxide of Al and Ti 1.5 eV too high. So a change in the barrier for electrons between insulators was no better than predicting none.", "caveats": ["By our own rule, a cell is partly crystallised if its cations' strongest Bragg peak is over half a perfect crystal's. Glassy ones have 0.15 to 0.4 of it, and some lie between.", "The hybrid's gaps of these glasses can miss those of real films by about 2 eV either way. Silica's is 9.9 eV against a measured 8.9 (Afanas'ev and Stesmans, 2000), and MgO's barriers on GaN are 2.3 eV for holes and 0.1 for electrons, against a measured 1.2 and 2.8 (Supardan and colleagues, 2019)."], "quench_ps": 14.7, "partly_crystallised": false, "density_g_cm3": 3.406, "optical_permittivity_zz": 2.945, "gap_ev": {"r2scan": 4.958, "hse06": 6.125, "dielectric_dependent_pbe0": 7.837, "dielectric_dependent_pbe0_with_vibrations": 7.625}, "cations": {"P": {"anions_around": 4.0, "median_bond_angstrom": 1.522}, "Zr": {"anions_around": 6.062, "median_bond_angstrom": 2.106}}, "largest_force_left_ev_angstrom": 0.042, "structure_from_learned_potential": {"lattice_angstrom": [[11.503, 0.0, 0.0], [0.0, 11.503, 0.0], [0.0, 0.0, 11.503]], "sites_fractional": [["O", 0.802, 0.0599, 0.0952], ["P", 0.3718, 0.7643, 0.1082], ["Zr", 0.3747, 0.1288, 0.3536], ["O", 0.3266, 0.6082, 0.3362], ["P", 0.5714, 0.6027, 0.5818], ["O", 0.152, 0.4289, 0.8137], ["O", 0.9845, 0.5027, 0.4709], ["P", 0.5765, 0.4369, 0.182], ["O", 0.2544, 0.0562, 0.9435], ["O", 0.8203, 0.3994, 0.5822], ["Zr", 0.9966, 0.589, 0.309], ["O", 0.3806, 0.0742, 0.526], ["O", 0.9599, 0.7567, 0.9608], ["O", 0.9535, 0.2434, 0.9486], ["O", 0.496, 0.7289, 0.1424], ["Zr", 0.4161, 0.057, 0.0255], ["O", 0.1673, 0.4511, 0.0498], ["O", 0.245, 0.4337, 0.51], ["Zr", 0.6878, 0.3621, 0.7385], ["O", 0.7846, 0.9962, 0.8921], ["O", 0.6221, 0.7052, 0.6687], ["P", 0.8073, 0.3569, 0.2687], ["O", 0.2982, 0.5836, 0.7425], ["O", 0.2843, 0.3342, 0.197], ["O", 0.4783, 0.0671, 0.7242], ["O", 0.9931, 0.4898, 0.6805], ["O", 0.8314, 0.2802, 0.1645], ["O", 0.0769, 0.2829, 0.1538], ["O", 0.8762, 0.7015, 0.349], ["O", 0.0057, 0.8146, 0.7584], ["Zr", 0.2527, 0.5396, 0.9126], ["Zr", 0.1737, 0.5091, 0.6431], ["Zr", 0.3233, 0.7495, 0.6387], ["O", 0.2979, 0.796, 0.4463], ["O", 0.5654, 0.3697, 0.8695], ["O", 0.3813, 0.88, 0.0445], ["O", 0.1342, 0.6711, 0.8693], ["Zr", 0.9722, 0.3913, 0.8468], ["O", 0.9405, 0.2589, 0.7151], ["P", 0.7223, 0.9947, 0.0124], ["O", 0.3878, 0.0925, 0.1803], ["O", 0.3013, 0.7924, 0.2255], ["O", 0.0195, 0.644, 0.1381], ["O", 0.6805, 0.2261, 0.6237], ["O", 0.4266, 0.2245, 0.9552], ["Zr", 0.3193, 0.429, 0.3521], ["P", 0.1649, 0.381, 0.1615], ["O", 0.2132, 0.876, 0.6712], ["O", 0.8684, 0.4727, 0.2548], ["Zr", 0.7837, 0.7518, 0.4791], ["P", 0.0605, 0.7778, 0.8695], ["O", 0.8289, 0.0645, 0.669], ["Zr", 0.9544, 0.158, 0.1274], ["Zr", 0.6484, 0.7033, 0.0542], ["O", 0.5934, 0.4887, 0.6441], ["P", 0.0723, 0.0803, 0.3963], ["O", 0.8143, 0.6536, 0.0719], ["O", 0.1951, 0.1275, 0.3693], ["Zr", 0.9091, 0.127, 0.8201], ["O", 0.1516, 0.6746, 0.5866], ["O", 0.0022, 0.0818, 0.2803], ["O", 0.6293, 0.5342, 0.1125], ["O", 0.3116, 0.6707, 0.0385], ["O", 0.0065, 0.1555, 0.4849], ["Zr", 0.8423, 0.2093, 0.5453], ["P", 0.9393, 0.6394, 0.0347], ["O", 0.1319, 0.7067, 0.3393], ["O", 0.5485, 0.0532, 0.3534], ["P", 0.5716, 0.7692, 0.7804], ["O", 0.6242, 0.8883, 0.7771], ["O", 0.1398, 0.8738, 0.9275], ["Zr", 0.6676, 0.0717, 0.7412], ["P", 0.4602, 0.0092, 0.6064], ["O", 0.6432, 0.6259, 0.4743], ["P", 0.1324, 0.0122, 0.9301], ["P", 0.264, 0.7232, 0.343], ["P", 0.9042, 0.5032, 0.5784], ["O", 0.6196, 0.6988, 0.8863], ["O", 0.4412, 0.7581, 0.7861], ["O", 0.5985, 0.0458, 0.9975], ["O", 0.7044, 0.8694, 0.0559], ["P", 0.4798, 0.3439, 0.9647], ["O", 0.0543, 0.0398, 0.0336], ["O", 0.4444, 0.6276, 0.5629], ["Zr", 0.0718, 0.8366, 0.5792], ["O", 0.4088, 0.2848, 0.3891], ["O", 0.3925, 0.4427, 0.9671], ["O", 0.4437, 0.8804, 0.6017], ["O", 0.0735, 0.0504, 0.8184], ["P", 0.6478, 0.0122, 0.4293], ["O", 0.1379, 0.4602, 0.2699], ["O", 0.961, 0.5351, 0.9598], ["O", 0.4763, 0.469, 0.2558], ["O", 0.6689, 0.3793, 0.2639], ["O", 0.6768, 0.8843, 0.4125], ["O", 0.8102, 0.4391, 0.8206], ["O", 0.0851, 0.9571, 0.4456], ["O", 0.5447, 0.3392, 0.0894], ["O", 0.5954, 0.0212, 0.5611], ["O", 0.8996, 0.8429, 0.5576], ["O", 0.8415, 0.6166, 0.5922], ["O", 0.8303, 0.2979, 0.3821], ["O", 0.7545, 0.0877, 0.4339], ["O", 0.7289, 0.2019, 0.8345]]}, "structure_after_r2scan": {"lattice_angstrom": [[11.505, -0.053, 0.11], [-0.053, 11.669, 0.185], [0.11, 0.185, 11.285]], "sites_fractional": [["O", 0.7937, 0.0598, 0.0992], ["P", 0.3711, 0.762, 0.1061], ["Zr", 0.3777, 0.1316, 0.3546], ["O", 0.313, 0.606, 0.344], ["P", 0.5768, 0.6043, 0.5794], ["O", 0.1492, 0.4312, 0.8215], ["O", 0.9781, 0.5051, 0.4666], ["P", 0.5731, 0.4389, 0.1838], ["O", 0.2473, 0.0564, 0.9489], ["O", 0.8178, 0.4028, 0.5876], ["Zr", 0.9909, 0.5899, 0.3023], ["O", 0.3803, 0.0696, 0.5287], ["O", 0.9581, 0.7544, 0.9451], ["O", 0.9508, 0.2407, 0.9518], ["O", 0.4937, 0.7258, 0.142], ["Zr", 0.4117, 0.0539, 0.0231], ["O", 0.1604, 0.4527, 0.0552], ["O", 0.248, 0.4222, 0.5171], ["Zr", 0.6874, 0.3616, 0.7417], ["O", 0.7849, 0.9945, 0.8938], ["O", 0.6289, 0.7078, 0.662], ["P", 0.8049, 0.3595, 0.2651], ["O", 0.3067, 0.5753, 0.7472], ["O", 0.2765, 0.3331, 0.2016], ["O", 0.4745, 0.0545, 0.7304], ["O", 0.9945, 0.4881, 0.68], ["O", 0.821, 0.2752, 0.1672], ["O", 0.0669, 0.2847, 0.1608], ["O", 0.865, 0.6943, 0.3376], ["O", 0.0146, 0.8189, 0.7433], ["Zr", 0.2523, 0.5411, 0.919], ["Zr", 0.1795, 0.5032, 0.649], ["Zr", 0.3311, 0.7423, 0.6443], ["O", 0.2867, 0.7965, 0.4465], ["O", 0.5642, 0.37, 0.8753], ["O", 0.3814, 0.877, 0.0394], ["O", 0.1425, 0.6787, 0.8619], ["Zr", 0.9691, 0.3908, 0.8503], ["O", 0.9388, 0.2609, 0.7147], ["P", 0.7189, 0.9931, 0.0153], ["O", 0.3857, 0.0842, 0.1818], ["O", 0.2961, 0.7874, 0.2232], ["O", 0.0243, 0.648, 0.1284], ["O", 0.6784, 0.2277, 0.6266], ["O", 0.424, 0.2244, 0.9622], ["Zr", 0.3168, 0.4258, 0.3548], ["P", 0.1568, 0.38, 0.1691], ["O", 0.2236, 0.8673, 0.6685], ["O", 0.8713, 0.4702, 0.2383], ["Zr", 0.7887, 0.7531, 0.4767], ["P", 0.0653, 0.7811, 0.8581], ["O", 0.8269, 0.0672, 0.6705], ["Zr", 0.9475, 0.1583, 0.1282], ["Zr", 0.6515, 0.7029, 0.057], ["O", 0.5955, 0.493, 0.6486], ["P", 0.077, 0.0904, 0.397], ["O", 0.8169, 0.6541, 0.071], ["O", 0.1974, 0.1447, 0.3681], ["Zr", 0.9078, 0.127, 0.8207], ["O", 0.1634, 0.6653, 0.5901], ["O", 0.0058, 0.0848, 0.2817], ["O", 0.6261, 0.5321, 0.1045], ["O", 0.3117, 0.6695, 0.0379], ["O", 0.0064, 0.1606, 0.4853], ["Zr", 0.842, 0.2138, 0.546], ["P", 0.9408, 0.6408, 0.0271], ["O", 0.1216, 0.7109, 0.3443], ["O", 0.5533, 0.0557, 0.3516], ["P", 0.5805, 0.768, 0.7777], ["O", 0.6308, 0.8866, 0.7714], ["O", 0.135, 0.8773, 0.9234], ["Zr", 0.6647, 0.0728, 0.7463], ["P", 0.4613, 0.0035, 0.6083], ["O", 0.6496, 0.6247, 0.4681], ["P", 0.1259, 0.0131, 0.9291], ["P", 0.2553, 0.7211, 0.345], ["P", 0.9029, 0.5053, 0.5804], ["O", 0.631, 0.6994, 0.8855], ["O", 0.4501, 0.7523, 0.7886], ["O", 0.5954, 0.0405, 0.9911], ["O", 0.7006, 0.8692, 0.0634], ["P", 0.4753, 0.343, 0.9715], ["O", 0.0418, 0.0366, 0.0314], ["O", 0.4505, 0.6301, 0.5595], ["Zr", 0.0916, 0.8301, 0.5625], ["O", 0.4129, 0.2856, 0.3857], ["O", 0.3871, 0.4387, 0.9725], ["O", 0.4498, 0.8765, 0.5967], ["O", 0.0739, 0.0563, 0.8137], ["P", 0.6522, 0.0178, 0.4296], ["O", 0.1314, 0.4578, 0.277], ["O", 0.9615, 0.5372, 0.955], ["O", 0.474, 0.4758, 0.259], ["O", 0.6673, 0.3861, 0.2672], ["O", 0.6858, 0.8925, 0.4181], ["O", 0.8078, 0.4353, 0.8271], ["O", 0.0994, 0.97, 0.4479], ["O", 0.5377, 0.3387, 0.0991], ["O", 0.5964, 0.026, 0.5633], ["O", 0.9206, 0.8324, 0.5355], ["O", 0.843, 0.6175, 0.5963], ["O", 0.8299, 0.3087, 0.385], ["O", 0.7568, 0.0961, 0.4319], ["O", 0.7281, 0.2003, 0.8388]]}, "run_times": ["r²SCAN and HSE06 on the channel's crystal in our DFT code (4 atoms): 11 s on 16 vCPUs (Intel Xeon).", "melt, quench and vibrations of the glass with PET-MAD, 6 runs (104 atoms): 822 to 900 s each on 4 vCPUs (Intel Xeon).", "r²SCAN relaxation of the glass in our DFT code, 6 runs (104 atoms): 122 to 902 s each on 16 vCPUs (AMD EPYC, Intel Xeon).", "levels of the glass in our DFT code, once with HSE06 and twice with dielectric-dependent PBE0, 6 runs (104 atoms): 188 to 591 s each on 16 vCPUs (AMD EPYC, Intel Xeon).", "melt and quench of the insulator on the channel with PET-MAD, 10 runs (281 atoms): 663 to 1,721 s each on 16 vCPUs (AMD EPYC, Intel Xeon).", "r²SCAN relaxation of the stack in our DFT code, 10 runs (371 atoms): 342 to 824 s each on 16 vCPUs (AMD EPYC, Intel Xeon)."]}